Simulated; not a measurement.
{"formula": "Co2TeO6", "space_group": "P4_2/mnm", "property": "lattice thermal conductivity", "of": {"temperature_K": 600}, "method": {"name": "the phonons' Boltzmann equation with three-phonon, four-phonon and isotope scattering, and wave-like tunnelling between branches, on forces from r²SCAN+U", "program": "The DFT code, phono3py 4.13 and FourPhonon 1.3, with our own scripts for the force constants", "known_error": "In our test of r²SCAN near 300 K on 44 crystals that are bonded in three dimensions, it lay typically 13% above single crystals' measured values and 50% above polycrystals', and one in ten was off by a factor of 2."}, "notes": ["The conductivity is a mean over directions, for the perfect lattice as it is at 0 K, whether or not that survives to this temperature.", "The force constants were fitted to the forces in 66 randomly displaced supercells, with Born charges found by perturbation theory with r²SCAN+U.", "The strongest bonds set the cubic forces' share, which says little of a loosely held atom.", "The carriers' medians are weighted by the heat that each mode carries, and that of the free path needn't be the product of the other two. These medians follow whichever modes still carry the heat, so more scattering can raise them.", "Branches are counted from the lowest at each wavevector.", "The phonons' mesh has 405 wavevectors, and a listed mode's share of the heat is that of all its equivalent wavevectors together. The modes nearest Γ also stand for the longer waves that the mesh misses, so their shares, and those of the lowest frequencies, depend on the mesh.", "Tunnelling between branches is in the conductivity, and is left out of the shares of the heat and of the medians.", "The crystal is taken as perfectly ordered, and any mixing of its elements on one kind of site, as in a solid solution, would usually lower the conductivity, and greatly if their masses differ widely.", "An element's sites are numbered in the order in which the structure lists them.", "Wavevectors q are in the reciprocal axes of the conventional cell.", "The values leave out spin–orbit coupling.", "The remaining notes are on the crystal's structure and ground state.", "In a compound of low-spin Fe, Co or Ni without moments, the gap in r²SCAN+U can be too wide as well as too narrow."], "structure": {"cell": {"a": 4.426, "c": 8.807}, "sites": [["Co", "4e", 0, 0, 0.3339], ["Te", "2a", 0, 0, 0], ["O", "4f", 0.3089, 0.3089, 0], ["O", "8j", 0.3042, 0.3042, 0.3318]], "relaxed_in": "r²SCAN+U (U = 2.3 eV on Co)", "starting_structure": "a guess, made by putting other elements into another crystal's structure, and relaxing or resizing it with learned potentials"}, "values": {"conductivity_W_per_m_K": 17, "conductivity_by_axis_W_per_m_K": {"a": 14, "b": 14, "c": 23}, "isotopically_pure_conductivity_W_per_m_K": 18, "conductivity_in_100_nm_grains_W_per_m_K": 12, "conductivity_by_axis_within_one_100_nm_grain_W_per_m_K": {"a": 10, "b": 10, "c": 15}, "frequency_below_which_heat_is_carried_in_100_nm_grains_cm-1": {"50%": 143, "90%": 311}, "percent_of_heat_by_the_lowest_three_branches_in_100_nm_grains": 58, "lattice_thermal_diffusivity_mm2_per_s": 4.5, "isochoric_heat_capacity_MJ_per_m3_K": 3.86, "heat_carriers": {"median_free_path_nm": 37, "median_speed_km_per_s": 4.4, "median_lifetime_ps": 8.1, "percent_of_heat_capacity_that_carries_half_the_heat": 1.4}, "frequency_below_which_heat_is_carried_cm-1": {"50%": 122, "90%": 274}, "percent_of_heat_by_frequency_cm-1": {"0 to 50": 11, "50 to 100": 25, "100 to 150": 31, "150 to 200": 15, "200 to 250": 6, "250 to 300": 4, "300 to 350": 4, "over 350": 4}, "percent_of_heat_by_branch": {"1": 28, "2": 21, "3": 17, "4": 4, "5": 3, "6": 9, "7 to 54": 19}, "modes_that_carry_the_most_heat": [{"branch": 1, "at": "q = (1/9, 0, 0)", "equivalent_wavevectors": 4, "frequency_cm-1": 41, "speed_km_per_s": 4.8, "lifetime_ps": 50, "percent_of_heat": 3.2}, {"branch": 3, "at": "q = (1/9, 0, 1/5)", "equivalent_wavevectors": 8, "frequency_cm-1": 92, "speed_km_per_s": 8.2, "lifetime_ps": 10, "percent_of_heat": 3.1}, {"branch": 3, "at": "q = (0, 0, 1/5)", "equivalent_wavevectors": 2, "frequency_cm-1": 69, "speed_km_per_s": 9.1, "lifetime_ps": 31, "percent_of_heat": 3.0}, {"branch": 6, "at": "q = (1/9, 0, 2/5)", "equivalent_wavevectors": 8, "frequency_cm-1": 149, "speed_km_per_s": 8.0, "lifetime_ps": 13, "percent_of_heat": 2.8}, {"branch": 1, "at": "q = (1/9, 0, 1/5)", "equivalent_wavevectors": 8, "frequency_cm-1": 50, "speed_km_per_s": 4.4, "lifetime_ps": 26, "percent_of_heat": 2.4}, {"branch": 3, "at": "q = (1/9, 1/9, 1/5)", "equivalent_wavevectors": 8, "frequency_cm-1": 118, "speed_km_per_s": 7.8, "lifetime_ps": 8.7, "percent_of_heat": 2.1}, {"branch": 2, "at": "q = (2/9, 1/9, 1/5)", "equivalent_wavevectors": 16, "frequency_cm-1": 102, "speed_km_per_s": 4.9, "lifetime_ps": 11, "percent_of_heat": 1.8}, {"branch": 1, "at": "q = (0, 0, 1/5)", "equivalent_wavevectors": 2, "frequency_cm-1": 37, "speed_km_per_s": 4.9, "lifetime_ps": 59, "percent_of_heat": 1.7}], "heat_capacity_weighted_anharmonic_linewidth_percent_of_frequency": 1.2, "cubic_forces_at_classical_thermal_displacements_percent_of_harmonic": 17, "four_phonon_percent_of_heat_carrying_phonons_scattering": 15, "tunnelling_percent_of_conductivity": 3}, "ground_state": {"method": "r²SCAN+U", "program": "dft", "energy_above_hull_meV_per_atom": 1, "magnetic_order": "none"}, "notes_on_the_results": {"notes": ["The conductivity would be 20% higher without four-phonon scattering, and 1% lower in the relaxation-time approximation.", "Our own correction for the longest sound waves, which phono3py's mesh samples poorly, gives 10% of the conductivity.", "The grains' walls are taken to scatter every phonon. The conductivity in grains includes 0.54 W/(m K) of tunnelling, which was calculated again with the walls' scattering added to the modes' widths. The values by axis within one grain include tunnelling.", "Tunnelling isn't calculated again for the mean values without four-phonon scattering and with one isotope of each element, but is held at 0.53 W/(m K).", "By the fitted force constants, the lowest optical mode at Γ is 90 cm⁻¹, moving the atoms mostly perpendicular to c, with 100% of its kinetic energy on O (63% on O2 and 37% on O1); and the lowest mode of the waves that double the cell, at Z, is 92 cm⁻¹, moving the atoms mostly perpendicular to c, with 44% of its kinetic energy on Te, 31% on Co and 25% on O (16% on O2). A mode can be low because its atoms are heavy, so these shares needn't show which atom is held most loosely.", "A separate calculation of its harmonic spectrum, by frozen waves, found no imaginary mode at its own wavevectors."]}, "run_times": {"this_property": ["Drawing of randomly displaced supercells: 2 s on 4 vCPUs (Intel Xeon).", "r²SCAN+U single point, 70 runs: from 6 s (54 atoms, 12 k-points) to 99 s (90 atoms, 3×3×3 k-mesh) on 16 vCPUs, summing to 28 min.", "r²SCAN+U DFPT permittivity and Born charges with their ground state (18 atoms, 100 k-points, further k-points of its own for the field's response): 45 s on 16 vCPUs (Intel Xeon).", "phono3py and FourPhonon, phonon Boltzmann transport with three-phonon scattering and randomly sampled four-phonon processes, after a fit of force constants to given forces (18 atoms, 405 three-phonon q-points): 2.1 min on 16 vCPUs (AMD EPYC).", "Together these used 8.1 vCPU-hours."]}}